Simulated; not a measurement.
{"formula": "AgGaSeS", "space_group": "I2_12_12_1", "property": "lattice thermal conductivity", "of": {"temperature_K": 600}, "method": {"name": "the phonons' Boltzmann equation with three-phonon, four-phonon and isotope scattering, and wave-like tunnelling between branches, on forces from r²SCAN", "program": "The DFT code, phono3py 4.13 and FourPhonon 1.3, with our own scripts for the force constants", "known_error": "In our tests near 300 K, some in PBEsol, crystals that were too anharmonic for this method or had imaginary modes came out at 0.3 to 4 times the measured value."}, "notes": ["Se and S are ordered here on sites with like surroundings, over which a real sample may mix them at random. The conductivity is the ordered model's. Scattering by disorder is left out, so the disordered alloy's may be several times lower, above all where it mixes unlike masses.", "Wavevectors q are in the reciprocal axes of the conventional cell.", "The remaining notes are on the crystal's structure and ground state.", "r²SCAN puts Cu's and Ag's filled d levels too high, so such a compound's gap is typically 0.6 to 1.1 eV too narrow, and can close."], "caution": "Some of these results are doubtful; see the notes after them.", "values": {"conductivity_W_per_m_K": null}, "structure": {"cell": {"a": 5.767, "b": 5.989, "c": 10.694}, "sites": [["Ag", "4c", 0, 0.25, 0.1056], ["Ga", "4c", 0, 0.25, 0.6229], ["Se", "4a", 0.2736, 0, 0.25], ["S", "4b", 0.25, 0.5467, 0]], "relaxed_in": "r²SCAN", "starting_structure": "a calculated one from the Open Quantum Materials Database"}, "ground_state": {"method": "r²SCAN", "program": "dft", "energy_above_hull_meV_per_atom": 4, "magnetic_order": "none"}, "notes_on_the_results": {"notes": ["The conductivity isn't settled, since in displacements as large as thermal motion's at 600 K the cubic forces are 30.9% of the harmonic ones, and we trust force constants of the lattice at rest only up to 30%. The fitted force constants give no imaginary phonon.", "Its phonons' widths are on average 14.2% of their frequencies, where we trust this perturbation theory only up to 8%. Without four-phonon scattering, whose calculated rates are unsure once they are so high, the mean width would be 9.3%. The solution itself came to 0.38 W/(m K), as a mean over directions. That and the figures below may be far off, and count as no values. In our tests, crystals that were too anharmonic mostly came out at 0.4 to 0.9 times their measured conductivities, but CuI at 4 times. The force constants were fitted to the forces in 178 randomly displaced supercells, with Born charges found by perturbation theory with r²SCAN.", "By direction, the solution came to 0.37 W/(m K) along a, 0.40 along b and 0.37 along c.", "The heat capacity is 1.76 MJ/(m³ K). In displacements as large as classical thermal motion's, the cubic forces are 31% of the harmonic ones. The strongest bonds set that figure, which says little of a loosely held atom. Over all the modes, most of which carry little heat, the phonons' widths are on average 14.2% of their frequencies, and would be 9.3% without four-phonon scattering. Four-phonon collisions make 38% of the scattering of those that carry the heat.", "Half of the heat is carried by phonons below 48 cm⁻¹, and nine tenths below 233, in a spectrum that reaches 364 and whose widest gap runs from 266 to 302. Half is carried by free paths of over 1.0 nm, in modes that hold 3.7% of the heat capacity. Half is carried by phonons that are faster than 1.3 km/s, and half by those that live longer than 0.71 ps. These medians follow whichever modes still carry the heat, so more scattering can raise them.", "By frequency, in steps of 50 cm⁻¹ from zero, the shares of the heat are 51, 22, 11, 1, 8 and 3%, with 4% above 300. By branch, counted from the lowest at each wavevector, the first 6 carry 9, 14, 14, 11, 7 and 5%, and the other 18 together 40%.", "These are the 8 modes with the largest shares of the heat on this mesh of 1,210 wavevectors, each with its number of equivalent wavevectors, its frequency, speed and lifetime, and their joint share: branch 4 at q = (1/11, 1/11, 0), ×4, 31 cm⁻¹, 4.0 km/s, 1.4 ps, 1.6%; branch 1 at q = (0, 0, 1/5), ×2, 1 cm⁻¹, 4.6 km/s, 1.3 ps, 1.5%; branch 4 at q = (0, 1/11, 0), ×2, 21 cm⁻¹, 3.9 km/s, 2.2 ps, 1.4%; branch 1 at q = (0, 1/11, 0), ×2, 11 cm⁻¹, 2.0 km/s, 8.2 ps, 1.4%; branch 2 at q = (0, 0, 1/5), ×2, 13 cm⁻¹, 1.9 km/s, 6.8 ps, 1.3%; branch 5 at q = (1/11, 2/11, 0), ×4, 47 cm⁻¹, 3.6 km/s, 1.4 ps, 1.1%; branch 4 at q = (0, 1/11, 1/5), ×4, 32 cm⁻¹, 3.2 km/s, 1.2 ps, 1.0%; branch 1 at q = (1/11, 0, 0), ×2, 2 cm⁻¹, 3.3 km/s, 2.0 ps, 0.9%. The modes nearest Γ also stand for the longer waves that the mesh misses, so their shares, and those of the lowest frequencies, depend on the mesh. The four-phonon rates are sampled at random, so the lifetime and share of a mode that is scattered mostly that way can be far off.", "It would be 53% higher without four-phonon scattering, the same with one isotope of each element, and 5% lower by relaxation times, which treat every collision as resisting the flow. Tunnelling between modes gives 56% of it, or 0.21 W/(m K), which is left out of the shares of the heat above. Our own correction for the longest sound waves, which phono3py's mesh samples poorly, gives 3% of the conductivity. In grains of 100 nm, whose walls scatter every phonon, it is 0.38 W/(m K), or 100% as much. Of the heat in those grains, tunnelling aside, half is carried below 49 cm⁻¹ and nine tenths below 234, and the lowest three branches carry 37%. With the bulk crystal's tunnelling, the conductivity within such a grain is 0.36 W/(m K) along a, 0.39 along b and 0.37 along c. Tunnelling isn't calculated again for the mean values without four-phonon scattering, with one isotope of each element and in grains, but is held at 0.21 W/(m K).", "By the fitted force constants, the lowest optical mode at Γ is 14 cm⁻¹, with 75% of its kinetic energy on Ag and 15% on Se; and the lowest mode of the waves that double the cell, at the zone-boundary point q = (0, 0, 1), is 25 cm⁻¹, with 75% of its kinetic energy on Ag and 22% on Se. Under 40 cm⁻¹ the fit can be off by tens of cm⁻¹, and can hide a weak instability.", "At 600 K its phonons are strongly damped. Heat then also shifts their frequencies, which is left out, and can change the value by a third or more.", "A separate calculation of its harmonic spectrum, by frozen waves, found no imaginary mode at its own wavevectors."]}, "run_times": {"this_property": ["Drawing of randomly displaced supercells: 2 s on 4 vCPUs (AMD EPYC).", "r²SCAN single point, 96 runs: from 8 s (32 atoms, 12 k-points) to 24 s (40 atoms, 12 k-points) on 16 vCPUs (AMD EPYC), summing to 21 min.", "r²SCAN single point, 86 runs: from 11 s (24 atoms, 9 k-points) to 50 s (24 atoms, 18 k-points) on 4 vCPUs (AMD EPYC), summing to 34 min.", "r²SCAN DFPT permittivity and Born charges with their ground state (8 atoms, 128 k-points, 432-point k-mesh for the density and further k-points of its own for the field's response): 60 s on 16 vCPUs (AMD EPYC).", "phono3py and FourPhonon, phonon Boltzmann transport with three-phonon scattering and randomly sampled four-phonon processes, after a fit of force constants to given forces (8 atoms, 1,210 three-phonon q-points): 3.0 min on 16 vCPUs (AMD EPYC).", "Together these used 8.9 vCPU-hours."]}}